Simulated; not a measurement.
{"formula": "La2ScCu3Ge4", "space_group": "P-4m2", "property": "optical response and colour of a metal", "method": {"name": "r²SCAN", "program": "dft", "known_error": "In our tests on 21 metals, its reflectance near 633 nm missed the measured one by 4 percentage points in the median, but by 19 to 28 in copper, TiN and AuAl₂, and in an earlier test by 38 in VN."}, "notes": ["The spectrum is that of independent particles, without local fields or spin–orbit coupling. The free electrons' damping isn't calculated, but taken as 0.1 eV. The transitions between bands are smeared by 0.1 eV, and their lifetimes, which would smooth peaks and dips, are left out.", "A reflectance is a flat surface's at normal incidence, and the colour is that of its mirror reflection in daylight. They and ε are means over polarisations. The film is free-standing and has that mean ε, and the sunlight is AM1.5G. The sphere is far smaller than the wavelength, and a value for a range is a mean over photon energy. The dip is the lowest clear local minimum from 390 to 750 nm, and its place is only rough.", "r²SCAN puts the filled d bands of Cu too high, so any transitions from them begin too low, in a true metal by some tenths of an eV. r²SCAN misplaces the f levels of La, so the transitions from or to them are unreliable.", "The lowest plasmon is taken as the first energy at which ε₁ rises through zero with an ε₂ under 2, or under 5 if that zero is sharp. The strongest peak of energy loss can lie far higher. Over 8 eV ε₁ often grazes zero, so the plasmon can be many eV wide, and another zero could have counted. Its energy hasn't been tested against measurement."], "caution": "The crystal's structure or ground state is in some doubt; see the notes after the results.", "values": {"unscreened_plasma_energy_of_free_electrons_eV": 2.57, "least_unscreened_plasma_energy_over_polarisations_eV": 0.99, "polarisation_of_plasmon_and_onset": "across c", "lowest_plasmon_eV": 14.28, "interband_onset_eV": null, "reflectance_percent": {"450 nm": 52, "550 nm": 53, "633 nm": 50, "650 nm": 51}, "permittivity_at_633_nm": {"ε1": 5.5, "ε2": 20}, "dip_in_reflectance": {"wavelength_nm": 610, "reflectance_percent": 50}, "interband_ε2": {"0.5 eV": 33, "0.75 eV": 30, "1 eV": 20, "1.25 eV": 21, "1.5 eV": 22, "2 eV": 20, "3 eV": 14, "5 eV": 8.5}, "colour_CIELAB": {"L*": 77, "a*": -3, "b*": 0, "C*": 3}, "sunlight_absorbed_by_an_opaque_piece_percent": 47, "daylight_through_a_10_nm_film_percent": 21, "width_of_hyperbolic_range_eV": 0.2, "absorption_of_a_small_sphere_in_water_um2_per_um3": {"400 to 700 nm": 14, "700 to 1350 nm": 5.3}, "mean_interband_ε2_from_800_to_2500_nm": 25}, "structure": {"cell": {"a": 4.293, "c": 10.581}, "sites": [["La", "2g", 0, 0.5, 0.2684], ["Sc", "1a", 0, 0, 0], ["Cu", "1b", 0.5, 0.5, 0], ["Cu", "2g", 0, 0.5, 0.6179], ["Ge", "1c", 0.5, 0.5, 0.5], ["Ge", "1d", 0, 0, 0.5], ["Ge", "2g", 0, 0.5, 0.8506]], "relaxed_in": "r²SCAN", "starting_structure": "a calculated one from the Alexandria database"}, "ground_state": {"method": "r²SCAN", "program": "dft", "energy_above_hull_meV_per_atom": 76, "magnetic_order": "none"}, "notes_on_the_results": {"notes": ["The free electrons' plasma energy is 2.57 eV (3.1 across c and 1.0 along c). The plasmon is given for light polarised across c, where the crystal conducts best. That polarisation's ε₁ first rises through zero at 1.04 eV, but with an ε₂ of 18 that is too damped to count as a plasmon. The lowest zero that is sharp, or has little loss, is the plasmon at 14.28 eV.", "For light polarised across c, the ε₂ of the transitions between bands is already over 1 at 0.3 eV, the lowest energy that is looked at, so no onset is given. A clear window, in which it stays under 1 just above the plasmon, is looked for only where the plasmon lies under 5 eV.", "At 633 nm, depending on the polarisation, it reflects 49% across c and 53% along c, a contrast of 5 points by the unrounded values.", "The absorption of a small sphere of it in water has no strong, clear peak between 0.5 and 5 eV, but rises to 61 μm² per μm³ by 5 eV. The sphere's plasmon needs ε₁ near −3.5 and a small ε₂.", "From 0.3 eV, the lowest energy that is looked at, to 0.50 eV the crystal is hyperbolic: ε₁ is negative for one polarisation and positive for another, and in both larger in size than ε₂. The loss matters least at 0.36 eV, where ε is −108 + 66i across c and 38 + 27i along c. Its upper end is set by the negative ε₁, and just beyond it ε is −40 + 40i across c.", "The remaining notes are on the crystal's structure and ground state.", "The ground state's bands, in r²SCAN, touch or overlap only slightly, and that functional can close a real gap."]}, "run_times": {"this_property": ["r²SCAN single point with independent-particle optics (10 atoms, 294 k-points, 147-point k-mesh for the optics, 160 bands, k·p interpolation between the k-points): 1.9 min on 4 vCPUs (AMD EPYC)."]}}